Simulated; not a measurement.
{"material": "Pt₃In₇", "family": "alloyed compounds of solder joints and wire bonds", "design": {"compound": "Pt3In7", "pad_additive": "none", "pad_percent": 50, "solder_additive": "none", "solder_percent": 10}, "formula": "Pt3In7", "started_from": "a measured structure of the plain compound (Friedrich and Köhler, Zeitschrift für Kristallographie - New Crystal Structures 217, 24, 2002; Crystallography Open Database 8100596)", "space_group_of_that_start": "Im-3m", "method": "r²SCAN, at 0 K, with the cell and atoms relaxed and without spin–orbit coupling", "check_against_measurements": {"summary": "For plain compounds the change of volume passed its check against diffraction, where differences between two missed by 1.6 percentage points (root mean square, 106 crystals), or 2.1 for those of Fe and Co (19). So did an additive's effect on it in alloys without Fe or Co, missing by 0.8 in 10 series. The heat was compared with calorimetry on 52 crystals, and on 11 additions, whose effects it missed by 3.7 kJ for each mole of atoms, against a bar of 2.5, and the energy above rivals is unchecked.", "properties": {"change of volume": {"bar": "missed, with an error in an additive's effect of 1.01 percentage points in alloys with Fe or Co, the only ones that missed, against a bar of 1 and 1.7 for predicting no change", "least_change_taken_as_resolved": "2.2 percentage points"}, "heat of reaction": {"bar": "missed, with an error in a change of 11 kJ for each mole of atoms, against a bar of 8 and 27 for predicting no change", "least_change_taken_as_resolved": "11.1 kJ/mol of atoms"}}}, "warnings": "The compound is in the lowest of the ordered structures that were tried, which isn't always the one that is known, and it may form only when hot or under pressure. Most measured compounds of Cu, Ni, Fe and Co give out more heat than is calculated, so a positive heat needn't mean that one doesn't form. The rivals are the elements and a list of binary compounds, calculated in the same way, with no solid solutions or ternary compounds. Phonons aren't tested.", "volume_change_on_forming_from_the_solid_elements_percent": -6.64, "heat_of_formation_kJ_per_mole_of_atoms": -51.78, "energy_above_its_rivals_kJ_per_mole_of_atoms": 1.02, "rivals_lowest_mixture_by_shares_of_the_atoms": {"In": 0.1, "PtIn2": 0.9}, "largest_move_of_an_atom_on_relaxing_angstrom": 0.01, "largest_strain_of_the_cells_shape_percent": 0.0, "passes_the_test_of_stability": true, "test_of_stability": "On relaxing, no atom moves by over 0.6 Å and the cell's shape strains by at most 12%. The crystal also lies at most 5 kJ for each mole of atoms above its rivals, or, if the compound without additives already lies above its own rivals, at most 5 kJ more than that.", "volume_cubic_angstrom_per_atom": 21.453, "density_g_per_cm3": 10.751, "structure_before_relaxing": {"cell_angstrom": [[-4.7135, 4.7135, 4.7135], [4.7135, -4.7135, 4.7135], [4.7135, 4.7135, -4.7135]], "symbols": ["Pt", "Pt", "Pt", "Pt", "Pt", "Pt", "In", "In", "In", "In", "In", "In", "In", "In", "In", "In", "In", "In", "In", "In"], "fractional_positions": [[0.0, 0.3462, 0.3462], [0.0, 0.6538, 0.6538], [0.3462, 0.0, 0.3462], [0.6538, 0.0, 0.6538], [0.3462, 0.3462, 0.0], [0.6538, 0.6538, 0.0], [0.5, 0.75, 0.25], [0.5, 0.25, 0.75], [0.75, 0.5, 0.25], [0.25, 0.5, 0.75], [0.25, 0.75, 0.5], [0.75, 0.25, 0.5], [0.3254, 0.3254, 0.3254], [0.6746, 0.6746, 0.6746], [0.3254, 0.0, 0.0], [0.6746, 0.0, 0.0], [-0.0, 0.0, 0.6746], [-0.0, -0.0, 0.3254], [0.0, 0.3254, 0.0], [-0.0, 0.6746, 0.0]]}, "structure_after_relaxing": {"cell_angstrom": [[-4.7514, 4.7514, 4.7514], [4.7514, -4.7514, 4.7514], [4.7514, 4.7514, -4.7514]], "symbols": ["Pt", "Pt", "Pt", "Pt", "Pt", "Pt", "In", "In", "In", "In", "In", "In", "In", "In", "In", "In", "In", "In", "In", "In"], "fractional_positions": [[-0.0, 0.3452, 0.3452], [-0.0, 0.6548, 0.6548], [0.3452, -0.0, 0.3452], [0.6548, -0.0, 0.6548], [0.3452, 0.3452, -0.0], [0.6548, 0.6548, -0.0], [0.5, 0.75, 0.25], [0.5, 0.25, 0.75], [0.75, 0.5, 0.25], [0.25, 0.5, 0.75], [0.25, 0.75, 0.5], [0.75, 0.25, 0.5], [0.32549, 0.32549, 0.32549], [0.67451, 0.67451, 0.67451], [0.32549, 0.0, 0.0], [0.67451, -0.0, -0.0], [0.0, -0.0, 0.67451], [-0.0, -0.0, 0.32549], [0.0, 0.32549, -0.0], [-0.0, 0.67451, -0.0]]}, "unused_percentage": "Where the design's additive is \"none\", nothing is added, and the percentage beside it has no effect.", "run_times": ["r²SCAN relaxation of the cell, 2 runs (20 atoms): 18 to 34 s each on 16 vCPUs (AMD EPYC).", "r²SCAN bands in the DFT code (20 atoms): 12 s on 16 vCPUs (AMD EPYC)."]}